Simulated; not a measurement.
{"formula": "ScBe3As3", "space_group": "R-3", "property": "relaxed structure and formation energy", "method": {"name": "r²SCAN", "program": "dft", "known_error": "On compounds other than oxides and halides in our tests, it missed measured formation enthalpies by 0.06 eV per atom and volumes by 1.6% on average. Its competing phases and elements may have used any of our builds. Put on one zero, their energies agreed within 0.13 meV per atom in nine of ten, but about one magnetic run in fifty ended in another state."}, "notes": ["A learned potential took the relaxation's first steps, and DFT finished it. No distortion of lower symmetry was looked for, except any that an order of spins or orbitals brings, so the crystal may be unstable against one.", "The hull is built from a list of measured and predicted phases of these elements, in the same method. Most of those were relaxed by a learned potential and then loosely by DFT, which in a few left the potential's cell as it was.", "In our tests the cohesive energies of 22 transition metals missed by 0.4 eV per atom on average, and a compound carries its elements' errors in proportion.", "The formation energy is relative to hcp Sc (ferromagnetic in r²SCAN, unlike the real metal; the moments lower that metal by about 40 meV per Sc atom), hcp Be and black As (not its usual form).", "Our list of phases has no other structure of this formula, so none was compared."], "caution": "Some of these results are doubtful; see the notes after them.", "values": {"formation_energy_eV_per_atom": -0.606, "energy_above_hull_meV_per_atom": 0, "cohesive_energy_eV_per_atom": 4.04, "band_gap_eV": 0.2, "gap_is_direct": false, "least_direct_gap_eV": 0.77, "density_g_per_cm3": 4.25, "volume_Å3_per_atom": 16.57, "magnetic_order": "none", "dimensions_of_bonding": 3, "is_polar": false, "nearest_neighbours_Å": {"Be–As": 2.27, "Sc–As": 2.73}, "neighbours": {"Sc": "6 As at 2.73 Å and 6 Be (3 at 3.17 and 3 at 3.21 Å) [ScAs₆ octahedron]", "Be": "4 As (1 at 2.27, 2 at 2.29 and 1 at 2.32 Å), 3 Be (2 at 2.69 and 1 at 2.75 Å) and 2 Sc at 3.17 and 3.21 Å [BeAs₄ tetrahedron]", "As": "4 Be (1 at 2.27, 2 at 2.29 and 1 at 2.32 Å) and 2 Sc at 2.73 Å"}, "shortest_distances_of_other_pairs_Å": {"Sc–Sc": 3.76}, "lowest_mixture_of_other_formulas": [{"formula": "Be3As2", "space_group": "P-42_1m", "share_of_atoms": 0.714, "formation_energy_eV_per_atom": -0.183, "structure_is_from": "our own calculations"}, {"formula": "ScAs", "space_group": "Fm-3m", "share_of_atoms": 0.286, "formation_energy_eV_per_atom": -1.593, "structure_is_from": "the Materials Project"}], "energy_above_that_mixture_meV_per_atom": -20}, "structure": {"cell": {"a": 6.52, "c": 18.899}, "sites": [["Sc", "6c", 0, 0, 0.1662], ["Be", "18f", -0.0005, 0.3295, 0.9571], ["As", "18f", 0.0016, 0.3319, 0.4133]], "relaxed_in": "r²SCAN", "before_relaxation": {"source": "a calculated one from the Alexandria database", "space_group": "R-3", "cell": {"a": 6.54, "c": 18.911}, "sites": [["Sc", "6c", 0, 0, 0.1662], ["Be", "18f", 0.0019, 0.3297, 0.9571], ["As", "18f", 0.0014, 0.3286, 0.4138]]}}, "notes_on_the_results": {"notes": ["With a gap as narrow as this crystal's, r²SCAN can put the wrong valley lowest, as it does in Ge.", "Through its 6 As, Sc shares edges with 3 Sc and 6 Be, and corners with 12 Be. Through its 4 As, Be shares edges with 2 Sc and 3 Be, and corners with 4 Sc and 6 Be (Be–As–Be 110 to 112°).", "The relaxed crystal is itself among the listed phases, one from Alexandria.", "No moments survive from a start with parallel spins.", "The band gap is indirect, from Γ to the zone-boundary point k = (0.5, 0, 0.5). The least direct gap lies at Γ. Here k is in the reciprocal axes of the conventional cell.", "In r²SCAN, a gap as narrow as this crystal's is often half the real one, or less."]}, "run_times": {"relaxation_and_ground_state": ["The learned potential PET-MAD, first guess at the structure, which DFT may not use (14 atoms): 12 s on 4 vCPUs (Intel Xeon).", "r²SCAN single point, 5 runs (14 atoms): from 5 s (4×4×4 k-mesh, light settings) to 15 s (200 k-points) on 4 vCPUs (Intel Xeon 6975P-C), summing to 52 s.", "r²SCAN relaxation (14 atoms, 98 k-points, 4 steps): 11 s on 4 vCPUs (AMD EPYC 9R45).", "r²SCAN single point with band energies, 3 runs (14 atoms, 100 k-points): from 11 s (bands at 15 k-points) to 29 s (bands at 91 k-points) on 4 vCPUs (Intel Xeon), summing to 56 s.", "Together these used 8.7 vCPU-minutes."]}}